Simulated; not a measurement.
{"formula": "Mg14CrZn", "space_group": "Amm2", "property": "relaxed structure and formation energy", "method": {"name": "r²SCAN", "program": "dft", "known_error": "On magnetic metals in our tests, it missed measured formation enthalpies by 0.08 eV per atom and volumes by 2% on average. Its competing phases and elements may have used any of our builds. Put on one zero, their energies agreed within 0.13 meV per atom in nine of ten, but about one magnetic run in fifty ended in another state."}, "notes": ["A learned potential took the relaxation's first steps, and DFT finished it. No distortion of lower symmetry was looked for, except any that an order of spins or orbitals brings, so the crystal may be unstable against one.", "The hull is built from a list of measured and predicted phases of these elements, in the same method. Most of those were relaxed by a learned potential and then loosely by DFT, which in a few left the potential's cell as it was.", "In our tests the cohesive energies of 22 transition metals missed by 0.4 eV per atom on average, and a compound carries its elements' errors in proportion.", "The states at the Fermi level are averaged over about 0.1 eV.", "A label such as Mg1 counts that element's sites, in the structure's order.", "The relaxed crystal is itself among the listed phases, one from the Materials Project.", "r²SCAN puts the magnetic metals Cr, Fe and Co too low in energy beside many of their compounds, so one that has been made can seem unstable, most of all where that element is among its competing phases. In our tests, the formation energies of CoSb, Co₂P, Zr₂Co, HfCo₂, FeGe, FeSi and Cr₃Si lay about 0.1 to 0.2 eV per atom above measured ones, but those of Pt's alloys with Cr or Fe (CrPt₃, FePt, FePt₃ and Fe₃Pt) lay about as far below.", "r²SCAN can give a metal moments that are too large, or that the real one lacks, and can choose the wrong order."], "caution": "Some of these results are doubtful; see the notes after them.", "structure": {"cell": {"a": 10.092, "b": 6.252, "c": 10.834}, "sites": [["Mg", "2a", 0, 0, 0], ["Mg", "2a", 0, 0, 0.5007], ["Mg", "4c", 0.2513, 0, 0.1662], ["Mg", "4c", 0.2539, 0, 0.6666], ["Mg", "4d", 0, 0.2495, 0.7525], ["Mg", "4e", 0.5, 0.2482, 0.2469], ["Mg", "8f", 0.262, 0.2505, 0.9203], ["Cr", "2b", 0.5, 0, 0.0014], ["Zn", "2b", 0.5, 0, 0.5013]], "relaxed_in": "r²SCAN", "before_relaxation": {"source": "a calculated one from the Alexandria database", "space_group": "Amm2", "cell": {"a": 10.238, "b": 6.262, "c": 10.799}, "sites": [["Mg", "2a", 0, 0, 0], ["Mg", "2a", 0, 0, 0.5004], ["Mg", "4c", 0.2536, 0, 0.1664], ["Mg", "4c", 0.2538, 0, 0.6672], ["Mg", "4d", 0, 0.2497, 0.7519], ["Mg", "4e", 0.5, 0.2488, 0.2469], ["Mg", "8f", 0.2636, 0.2495, 0.9208], ["Cr", "2b", 0.5, 0, 0.0019], ["Zn", "2b", 0.5, 0, 0.5011]]}}, "values": {"formation_energy_eV_per_atom": 0.035, "energy_above_hull_meV_per_atom": 51, "cohesive_energy_eV_per_atom": 1.77, "band_gap_eV": 0.0, "states_at_fermi_level_per_eV_per_atom": 0.32, "unenhanced_sommerfeld_coefficient_mJ_per_K2_per_mol_of_atoms": 0.75, "density_g_per_cm3": 2.22, "volume_Å3_per_atom": 21.36, "magnetic_order": "antiferromagnetic", "kind_of_order_is_decided_in_this_method": true, "net_moment_μB_per_formula_unit": 0.0, "dimensions_of_bonding": 3, "is_polar": true, "nearest_neighbours_Å": {"Mg–Cr": 3.0, "Mg–Zn": 3.0, "Mg–Mg": 3.05}, "neighbours": {"Mg1, Mg2 and Mg5": "12 Mg at 3.10 to 3.21 Å [anticuboctahedron]", "Mg3": "11 Mg at 3.08 to 3.17 Å and 1 Cr at 3.08 Å [anticuboctahedron]", "Mg4": "1 Zn at 3.06 Å and 11 Mg at 3.07 to 3.16 Å [anticuboctahedron]", "Mg6": "8 Mg at 3.05 to 3.15 Å, 2 Cr at 3.08 and 3.17 Å and 2 Zn at 3.09 and 3.16 Å [anticuboctahedron]", "Mg7": "1 Zn at 3.00 Å, 1 Cr at 3.00 Å and 10 Mg at 3.05 to 3.21 Å [anticuboctahedron]", "Cr": "10 Mg (4 at 3.00, 4 at 3.08 and 2 at 3.17 Å) and 2 Zn at 3.13 Å [anticuboctahedron]", "Zn": "10 Mg at 3.00 to 3.16 Å and 2 Cr at 3.13 Å [anticuboctahedron]"}, "lowest_mixture_of_other_formulas": [{"formula": "Mg", "share_of_atoms": 0.844}, {"formula": "MgZn2", "space_group": "P6_3/mmc", "share_of_atoms": 0.094, "formation_energy_eV_per_atom": -0.165, "structure_is_from": "the Materials Project"}, {"formula": "Cr", "share_of_atoms": 0.062}], "energy_above_that_mixture_meV_per_atom": 51}, "notes_on_the_results": {"notes": ["The formation energy is relative to hcp Mg, antiferromagnetic bcc Cr and hcp Zn.", "Another structure of this formula, one from the Materials Project in space group P-6m2, lies 1 meV per atom below the crystal, which counts as a tie, and has nearly the same volume.", "In its magnetic order, a distortion strains the crystal by up to 0.2%, which is averaged out in the structure that is given."]}, "run_times": {"relaxation_and_ground_state": ["The learned potential PET-OMat, first guess at the structure, which DFT may not use (16 atoms): 10 s on 4 vCPUs (AMD EPYC).", "r²SCAN single point (16 atoms, 32 k-points, spin-polarised): 16 s on 4 vCPUs (AMD EPYC).", "r²SCAN single point, 10 runs (spin-polarised): from 15 s (32 atoms, 80 k-points, light settings) to 2.2 min (32 atoms, 324 k-points) on 16 vCPUs, summing to 8.1 min.", "r²SCAN relaxation, 3 runs (spin-polarised, 4 steps): from 37 s (16 atoms, 120 k-points) to 1.9 min (16 atoms, 648 k-points) on 16 vCPUs (Intel Xeon), summing to 4.0 min.", "r²SCAN single point with band energies (32 atoms, 324 k-points, bands at 134 k-points, spin-polarised): 8.5 min on 16 vCPUs (Intel Xeon).", "Together these used 5.5 vCPU-hours."]}}